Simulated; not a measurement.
{"formula": "Sc10Ga3Bi3", "space_group": "P-62m", "property": "electric field gradients and quadrupole couplings", "method": {"name": "r²SCAN", "program": "dft", "known_error": "In our tests on 74 crystals, none a known magnet or with a U, 83 quadrupole couplings lay typically 10% from the measured ones, but small ones can be far off, and in four salts with nearly degenerate d orbitals Fe's Mössbauer splittings were mostly 1.6 to 3 times too large."}, "notes": ["The gradients are for atoms at rest. Vzz is the tensor's principal value of largest size. A coupling is the size of eQVzz/h, for the isotope's tabulated quadrupole moment Q (Stone, IAEA, INDC(NDS)-0833, 2021, and for Bi arXiv:2503.19488). A site's number counts its element's sites in the structure's order. The gradients are calculated with harder PAW data than usual, which can change the gradients at elements other than Bi by about a tenth.", "Spin–orbit coupling is left out, which can move the gradients at and beside Bi. In our tests it moved some heavy elements' by next to nothing, and Bi's in Bi₂Se₃ by over half.", "The gradients are those of the magnetic state, whose order, uneven filling of the orbitals or slight distortion can give a site a gradient or an asymmetry that the structure's symmetry forbids. Where it makes a site's atoms differ, the largest is given. An NQR line leaves out the hyperfine field of that order, which would split it."], "caution": "Some of these results are doubtful; see the notes after them.", "values": {"sites": {"Sc1": {"Vzz_1e21_V_per_m2": -3.59, "asymmetry": 0.76, "isotope": "45Sc", "quadrupole_coupling_size_MHz": 19.1, "highest_NQR_line_MHz": 3.84}, "Sc2": {"Vzz_1e21_V_per_m2": -0.37, "asymmetry": 0.06, "isotope": "45Sc", "quadrupole_coupling_size_MHz": 1.97, "highest_NQR_line_MHz": 0.423}, "Sc3": {"Vzz_1e21_V_per_m2": -0.27, "asymmetry": 0.0, "isotope": "45Sc", "quadrupole_coupling_size_MHz": 1.44, "highest_NQR_line_MHz": 0.309}, "Ga": {"Vzz_1e21_V_per_m2": 6.66, "asymmetry": 0.41, "isotope": "69Ga", "quadrupole_coupling_size_MHz": 27.5, "highest_NQR_line_MHz": 14.1}, "Bi": {"Vzz_1e21_V_per_m2": 27.4, "asymmetry": 0.12, "Vzz_axis": "along c", "isotope": "209Bi", "quadrupole_coupling_size_MHz": 279, "highest_NQR_line_MHz": 46.5}}}, "structure": {"cell": {"a": 8.286, "c": 6.086}, "sites": [["Sc", "3f", 0.2388, 0, 0], ["Sc", "3g", 0.7663, 0, 0.5], ["Sc", "4h", "1/3", "2/3", 0.2327], ["Ga", "3f", 0.61, 0, 0], ["Bi", "3g", 0.3994, 0, 0.5]], "relaxed_in": "r²SCAN", "starting_structure": "a calculated one from the Alexandria database"}, "ground_state": {"method": "r²SCAN", "program": "dft", "energy_above_hull_meV_per_atom": 9, "magnetic_order": "ferromagnetic", "kind_of_order_is_decided_in_this_method": false}, "notes_on_the_results": {"notes": ["By Löwdin's projections, Bi's p orbital along the axis of Vzz holds 1.25 electrons, and the two across it 1.35 each on average. These counts move charge from anions to cations, so they compare only between sites with like neighbours, and to about 0.03 electron. In our tests an imbalance of under 0.2 electron followed the gradient poorly.", "At Sc1, Sc2, Sc3 and Ga, a coarser mesh of k-points may change the gradient by up to a quarter, or by 0.04 × 10²¹ V/m² where it is small.", "The remaining notes are on the crystal's structure and ground state.", "The magnetic order is undecided, since the lowest states are too close to rank with confidence. DFT often gives a metal weak moments that the real one lacks, so this one's may not be real."]}, "run_times": {"this_property": ["r²SCAN single point with electric field gradients, 2 runs (16 atoms, spin-polarised, 800 eV cutoff): 2.4 min (288 k-points) and 5.3 min (704 k-points) on 16 vCPUs (AMD EPYC).", "r²SCAN single point (16 atoms, 288 k-points, spin-polarised): 83 s on 16 vCPUs (AMD EPYC).", "Together these used 2.4 vCPU-hours."]}}